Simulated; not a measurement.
{"formula": "FrTbCdSe3", "space_group": "Cmcm", "property": "band gap", "method": {"name": "HSE06, without phonons or spin–orbit coupling, but for the values that name the coupling", "program": "our DFT code", "known_error": "In our tests on six semiconductors with 4f electrons in the core, HSE06's gap was narrower than the measured one, mostly an edge of absorption, by 0.35 eV on average and by up to 0.6."}, "notes": ["Real 4f levels can lie within the gap, and absorb light below it.", "The remaining notes are on the crystal's structure and ground state.", "Nearly all the compounds of Fr from which the hull is built are copies of like elements' compounds, so a missing competing phase is likelier than usual.", "Tb is calculated as trivalent, with its 4f electrons held in the core, so their moment and levels are left out. Its PAW file is pslibrary's, regenerated with an added f projector that was set by agreement with VASP.", "The ground state's values with spin–orbit coupling are our DFT code's without it, plus the changes that VASP finds in r²SCAN, since our DFT code can't add it with our PAW files that hold 4f electrons in the core."], "caution": "The crystal's structure or ground state is in some doubt; see the notes after the results.", "structure": {"cell": {"a": 4.26, "b": 16.155, "c": 11.113}, "sites": [["Fr", "4c", 0, 0.2573, 0.25], ["Tb", "4a", 0, 0, 0], ["Cd", "4c", 0, 0.5425, 0.25], ["Se", "4c", 0, 0.9424, 0.25], ["Se", "8f", 0, 0.3814, 0.5444]], "relaxed_in": "r²SCAN+rVV10", "starting_structure": "a guess, made by putting other elements into another crystal's structure, with its cell estimated from like compounds, by learned potentials and a fit to DFT's volumes"}, "values": {"band_gap_eV": 2.95, "gap_type": "direct", "valence_top_at": "Γ", "conduction_bottom_at": "Γ", "least_direct_gap_eV": 2.95, "band_gap_with_spin_orbit_eV": 2.82, "least_direct_gap_with_spin_orbit_eV": 2.82}, "ground_state": {"method": "r²SCAN+rVV10", "program": "our DFT code", "energy_above_hull_meV_per_atom": 0, "band_gap_eV": 2.51, "band_gap_with_spin_orbit_eV": 2.38, "magnetic_order_without_4f_moments": "none"}, "notes_on_the_results": {"notes": ["The gap with spin–orbit coupling is HSE06's, less the 0.13 eV that the coupling takes from the gap in VASP's r²SCAN on this structure. That is only an estimate, and may be too wide, since VASP's band edges weren't searched for. The least direct gap with it is estimated in the same way. The coupling can't be added in our DFT code, since our PAW files with 4f electrons in the core are only scalar-relativistic.", "The remaining notes are on the crystal's structure and ground state.", "The ground state's band edges weren't searched for again with spin–orbit coupling, so its gap with that may be too wide."]}, "run_times": {"this_property": ["Our DFT code, HSE06 single point with band energies (12 atoms, 24 k-points, bands at 3 k-points): 3.2 min on 32 vCPUs (Intel Xeon)."]}}